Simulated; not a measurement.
{"formula": "Ti3NbGa", "space_group": "P2_1/m", "property": "electric field gradients and quadrupole couplings", "method": {"name": "r²SCAN", "program": "dft", "known_error": "In our tests on 74 crystals, none a known magnet or with a U, 83 quadrupole couplings lay typically 10% from the measured ones, but small ones can be far off, and in four salts with nearly degenerate d orbitals Fe's Mössbauer splittings were mostly 1.6 to 3 times too large."}, "notes": ["The gradients are for atoms at rest. Vzz is the tensor's principal value of largest size. A coupling is the size of eQVzz/h, for the isotope's tabulated quadrupole moment Q (Stone, IAEA, INDC(NDS)-0833, 2021). A site's number counts its element's sites in the structure's order.", "The gradients are those of the magnetic state, whose order, uneven filling of the orbitals or slight distortion can give a site a gradient or an asymmetry that the structure's symmetry forbids. Where it makes a site's atoms differ, the largest is given. An NQR line leaves out the hyperfine field of that order, which would split it.", "The remaining notes are on the crystal's structure and ground state.", "r²SCAN can give a metal moments that are too large, or that the real one lacks, and can choose the wrong order."], "caution": "Some of these results are doubtful; see the notes after them.", "values": {"sites": {"Ti1": {"Vzz_1e21_V_per_m2": 2.55, "asymmetry": 0.23, "isotope": "49Ti", "quadrupole_coupling_size_MHz": 15.2, "highest_NQR_line_MHz": 3.24}, "Ti2": {"Vzz_1e21_V_per_m2": -2.29, "asymmetry": 0.15, "isotope": "49Ti", "quadrupole_coupling_size_MHz": 13.7, "highest_NQR_line_MHz": 2.92}, "Ti3": {"Vzz_1e21_V_per_m2": 0.82, "asymmetry": 0.19, "isotope": "49Ti", "quadrupole_coupling_size_MHz": 4.89, "highest_NQR_line_MHz": 1.04}, "Nb": {"Vzz_1e21_V_per_m2": -4.49, "asymmetry": 0.48, "isotope": "93Nb", "quadrupole_coupling_size_MHz": 34.7, "highest_NQR_line_MHz": 5.68}, "Ga": {"Vzz_1e21_V_per_m2": -2.18, "asymmetry": 0.74, "Vzz_axis": "along b", "isotope": "69Ga", "quadrupole_coupling_size_MHz": 9.02, "highest_NQR_line_MHz": 4.91}}}, "structure": {"cell": {"a": 5.252, "b": 4.622, "c": 7.215, "beta": 105.45}, "sites": [["Ti", "2e", 0.0238, 0.25, 0.3739], ["Ti", "2e", 0.6557, 0.25, 0.5769], ["Ti", "2e", 0.843, 0.25, 0.9724], ["Nb", "2e", 0.2655, 0.25, 0.7804], ["Ga", "2e", 0.4266, 0.25, 0.1903]], "relaxed_in": "r²SCAN", "starting_structure": "a calculated one from the Alexandria database"}, "ground_state": {"method": "r²SCAN", "program": "dft", "energy_above_hull_meV_per_atom": 72, "magnetic_order": "ferromagnetic"}, "notes_on_the_results": {"notes": ["By Löwdin's projections, Ga's p orbital along the axis of Vzz holds 0.96 electrons, and the two across it 0.93 each on average. These counts move charge from anions to cations, so they compare only between sites with like neighbours, and to about 0.03 electron. In our tests an imbalance of under 0.2 electron followed the gradient poorly.", "At Ti1, Ti2, Ti3 and Nb, a coarser mesh of k-points may change the gradient by up to a quarter, or by 0.04 × 10²¹ V/m² where it is small."]}, "run_times": {"this_property": ["r²SCAN single point with electric field gradients, 2 runs (10 atoms, spin-polarised): 59 s (1,120 k-points) and 90 s (2,304 k-points) on 16 vCPUs (AMD EPYC).", "r²SCAN single point (10 atoms, 560 k-points, spin-polarised): 41 s on 16 vCPUs (AMD EPYC).", "Together these used 51 vCPU-minutes."]}}